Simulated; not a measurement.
{"material": "amorphous Zn₀.₉Ta₀.₁O₀.₇N₀.₃ on GaN", "family": "amorphous insulators on GaN and silicon carbide", "design": {"channel": "GaN", "host": "Zn", "guest": "Ta", "share": 0.1, "nitrogen": 0.3}, "what": "one periodic stack of amorphous Zn₀.₉Ta₀.₁O₀.₇N₀.₃ and GaN(0001), with two interfaces", "formula": "Ga120Ta7Zn63H18N143O55", "method": "Quenched from the melt with the learned potential PET-MAD, and partly relaxed in r²SCAN with the channel's inner planes held. The barriers use this stack's line-up, HSE06 edges for the channel, and dielectric-dependent PBE0 edges for the vibrating glass. The channel is two mirrored halves, whose backs are capped with hydrogen and face each other across a gap.", "check_against_measurements": {"summary": "Barriers for holes were compared with 18 photoemission values from three groups, mostly of simple oxides on GaN. A change of insulator within one group's values was 0.63 eV off, against 1.03 eV for predicting no change, but among the metal oxides alone it was hardly better than predicting no change. Barriers for electrons failed the same check (1.6 eV off, no better than no change), and oxynitrides, the interface's own dipole and the other properties are unchecked.", "properties": {"barrier for holes": {"bar": "missed, with an error in a change of 0.63 eV, where 0.5 was allowed and predicting no change gives 1.03", "least_change_taken_as_resolved": "0.65 eV"}}, "failed": {"barrier for electrons": "an error in a change of 1.63 eV, against a bar of 0.50 and 1.60 for predicting no change"}}, "known_limit": "Against 12 measured cases on GaN and SiC, ten of this method's conduction edges were within about 0.8 eV, as often high as low. MgO's was about 3 eV too low, and that of an oxide of Al and Ti 1.5 eV too high. So a change in the barrier for electrons between insulators was no better than predicting none.", "caveats": ["By our own rule, a cell is partly crystallised if its cations' strongest Bragg peak is over half a perfect crystal's. Glassy ones have 0.15 to 0.4 of it, and some lie between.", "The hybrid's gaps of these glasses can miss those of real films by about 2 eV either way. Silica's is 9.9 eV against a measured 8.9 (Afanas'ev and Stesmans, 2000), and MgO's barriers on GaN are 2.3 eV for holes and 0.1 for electrons, against a measured 1.2 and 2.8 (Supardan and colleagues, 2019)."], "against_photoemission": "This very pair wasn't compared. In the check's ZnO on GaN, the barrier for holes is 0.71 eV below one group's measured value. Nitrogen moves the valence edge, and this design may miss by another amount.", "quench_ps": 15.0, "partly_crystallised": false, "strongest_bragg_peak_of_the_cations": 0.289, "barriers_ev": {"electrons": -0.905, "holes": 0.35}, "r2scan_gap_at_one_k_point_ev": 1.153, "largest_force_left_ev_angstrom": 0.077, "structure_from_learned_potential": {"lattice_angstrom": [[9.567, 5.524, 0.0], [-9.567, 5.524, 0.0], [0.0, 0.0, 49.022]], "sites_fractional": [["Ga", 0.0038, 0.513, 0.5763], ["Ga", 0.1648, 0.8374, 0.5706], ["Ga", 0.0036, 0.0081, 0.5725], ["Ga", 0.1653, 0.3383, 0.5682], ["Ga", 0.3373, 0.6695, 0.5723], ["Ga", 0.3343, 0.1736, 0.5726], ["Ga", 0.5041, 0.5042, 0.5717], ["Ga", 0.6702, 0.8393, 0.5733], ["Ga", 0.4983, 0.004, 0.5735], ["Ga", 0.6685, 0.3378, 0.5725], ["Ga", 0.8371, 0.671, 0.5739], ["Ga", 0.8358, 0.1773, 0.5722], ["N", 0.1704, 0.6713, 0.5598], ["N", 0.3332, 0.0059, 0.5593], ["N", 0.1681, 0.1704, 0.5583], ["N", 0.3373, 0.5044, 0.5585], ["N", 0.5027, 0.8378, 0.56], ["N", 0.5018, 0.336, 0.5591], ["N", 0.6716, 0.6735, 0.5599], ["N", 0.8363, 0.0076, 0.5602], ["N", 0.6656, 0.1696, 0.5593], ["N", 0.8363, 0.5049, 0.5602], ["N", 0.998, 0.8398, 0.5591], ["N", 0.9993, 0.3449, 0.5592], ["Ga", 0.1665, 0.666, 0.5198], ["Ga", 0.3339, 0.001, 0.5196], ["Ga", 0.1669, 0.1661, 0.5188], ["Ga", 0.3348, 0.5014, 0.5189], ["Ga", 0.5006, 0.8342, 0.5199], ["Ga", 0.5003, 0.3333, 0.5194], ["Ga", 0.6681, 0.668, 0.5199], ["Ga", 0.8337, 0.0009, 0.5199], ["Ga", 0.6662, 0.1668, 0.5197], ["Ga", 0.8344, 0.5007, 0.5202], ["Ga", 0.999, 0.8339, 0.5194], ["Ga", 0.9986, 0.3353, 0.5194], ["N", 0.0, 0.5, 0.5063], ["N", 0.1667, 0.8333, 0.5063], ["N", 0.0, 0.0, 0.5063], ["N", 0.1667, 0.3333, 0.5063], ["N", 0.3333, 0.6667, 0.5063], ["N", 0.3333, 0.1667, 0.5063], ["N", 0.5, 0.5, 0.5063], ["N", 0.6667, 0.8333, 0.5063], ["N", 0.5, 0.0, 0.5063], ["N", 0.6667, 0.3333, 0.5063], ["N", 0.8333, 0.6667, 0.5063], ["N", 0.8333, 0.1667, 0.5063], ["Ga", 0.0, 0.5, 0.4664], ["Ga", 0.1667, 0.8333, 0.4664], ["Ga", 0.0, 0.0, 0.4664], ["Ga", 0.1667, 0.3333, 0.4664], ["Ga", 0.3333, 0.6667, 0.4664], ["Ga", 0.3333, 0.1667, 0.4664], ["Ga", 0.5, 0.5, 0.4664], ["Ga", 0.6667, 0.8333, 0.4664], ["Ga", 0.5, 0.0, 0.4664], ["Ga", 0.6667, 0.3333, 0.4664], ["Ga", 0.8333, 0.6667, 0.4664], ["Ga", 0.8333, 0.1667, 0.4664], ["N", 0.1667, 0.6667, 0.4533], ["N", 0.3333, 1.0, 0.4533], ["N", 0.1667, 0.1667, 0.4533], ["N", 0.3333, 0.5, 0.4533], ["N", 0.5, 0.8333, 0.4533], ["N", 0.5, 0.3333, 0.4533], ["N", 0.6667, 0.6667, 0.4533], ["N", 0.8333, 1.0, 0.4533], ["N", 0.6667, 0.1667, 0.4533], ["N", 0.8333, 0.5, 0.4533], ["N", 0.0, 0.8333, 0.4533], ["N", 1.0, 0.3333, 0.4533], ["Ga", 0.1667, 0.6667, 0.4134], ["Ga", 0.3333, 1.0, 0.4134], ["Ga", 0.1667, 0.1667, 0.4134], ["Ga", 0.3333, 0.5, 0.4134], ["Ga", 0.5, 0.8333, 0.4134], ["Ga", 0.5, 0.3333, 0.4134], ["Ga", 0.6667, 0.6667, 0.4134], ["Ga", 0.8333, 1.0, 0.4134], ["Ga", 0.6667, 0.1667, 0.4134], ["Ga", 0.8333, 0.5, 0.4134], ["Ga", 0.0, 0.8333, 0.4134], ["Ga", 1.0, 0.3333, 0.4134], ["N", 0.0, 0.5, 0.4004], ["N", 0.1667, 0.8333, 0.4004], ["N", 0.0, 0.0, 0.4004], ["N", 0.1667, 0.3333, 0.4004], ["N", 0.3333, 0.6667, 0.4004], ["N", 0.3333, 0.1667, 0.4004], ["N", 0.5, 0.5, 0.4004], ["N", 0.6667, 0.8333, 0.4004], ["N", 0.5, 0.0, 0.4004], ["N", 0.6667, 0.3333, 0.4004], ["N", 0.8333, 0.6667, 0.4004], ["N", 0.8333, 0.1667, 0.4004], ["Ga", 0.0, 0.5, 0.3604], ["Ga", 0.1667, 0.8333, 0.3604], ["Ga", 0.0, 0.0, 0.3604], ["Ga", 0.1667, 0.3333, 0.3604], ["Ga", 0.3333, 0.6667, 0.3604], ["Ga", 0.3333, 0.1667, 0.3604], ["Ga", 0.5, 0.5, 0.3604], ["Ga", 0.6667, 0.8333, 0.3604], ["Ga", 0.5, 0.0, 0.3604], ["Ga", 0.6667, 0.3333, 0.3604], ["Ga", 0.8333, 0.6667, 0.3604], ["Ga", 0.8333, 0.1667, 0.3604], ["N", 0.1667, 0.6667, 0.3474], ["N", 0.3333, 1.0, 0.3474], ["N", 0.1667, 0.1667, 0.3474], ["N", 0.3333, 0.5, 0.3474], ["N", 0.5, 0.8333, 0.3474], ["N", 0.5, 0.3333, 0.3474], ["N", 0.6667, 0.6667, 0.3474], ["N", 0.8333, 1.0, 0.3474], ["N", 0.6667, 0.1667, 0.3474], ["N", 0.8333, 0.5, 0.3474], ["N", 0.0, 0.8333, 0.3474], ["N", 1.0, 0.3333, 0.3474], ["H", 0.3333, 1.0, 0.3266], ["H", 0.1667, 0.1667, 0.3266], ["H", 0.3333, 0.5, 0.3266], ["H", 0.5, 0.8333, 0.3266], ["H", 0.6667, 0.6667, 0.3266], ["H", 0.6667, 0.1667, 0.3266], ["H", 0.8333, 0.5, 0.3266], ["H", 0.0, 0.8333, 0.3266], ["H", 1.0, 0.3333, 0.3266], ["Ga", 0.9981, 0.4956, 0.0003], ["Ga", 0.166, 0.8326, 0.999], ["Ga", 0.9965, 0.9974, 0.9998], ["Ga", 0.1664, 0.3329, 0.0002], ["Ga", 0.3357, 0.6663, 0.0002], ["Ga", 0.3297, 0.1647, 0.0033], ["Ga", 0.4996, 0.4972, 0.9997], ["Ga", 0.6655, 0.8271, 0.9981], ["Ga", 0.4993, 0.9992, 0.0026], ["Ga", 0.6674, 0.3295, 0.0007], ["Ga", 0.8311, 0.6603, 0.9982], ["Ga", 0.827, 0.159, 0.9984], ["N", 0.1663, 0.6638, 0.0123], ["N", 0.3307, 0.9969, 0.014], ["N", 0.163, 0.1665, 0.014], ["N", 0.3338, 0.4989, 0.0126], ["N", 0.4999, 0.8311, 0.0131], ["N", 0.5014, 0.3326, 0.0132], ["N", 0.6654, 0.6615, 0.0128], ["N", 0.8286, 0.996, 0.013], ["N", 0.6669, 0.1651, 0.0138], ["N", 0.8331, 0.496, 0.013], ["N", 0.998, 0.829, 0.0129], ["N", 0.9964, 0.3279, 0.0122], ["Ga", 0.1667, 0.6667, 0.0526], ["Ga", 0.3324, 0.9988, 0.0536], ["Ga", 0.1651, 0.1663, 0.0534], ["Ga", 0.3337, 0.4998, 0.0528], ["Ga", 0.5008, 0.8327, 0.0529], ["Ga", 0.501, 0.3342, 0.0532], ["Ga", 0.6672, 0.6666, 0.0524], ["Ga", 0.8326, 0.9994, 0.0525], ["Ga", 0.6677, 0.167, 0.0533], ["Ga", 0.8335, 0.5004, 0.0528], ["Ga", 0.9996, 0.8327, 0.0525], ["Ga", 0.9991, 0.3321, 0.0525], ["N", 0.0, 0.5, 0.066], ["N", 0.1667, 0.8333, 0.066], ["N", 0.0, 0.0, 0.066], ["N", 0.1667, 0.3333, 0.066], ["N", 0.3333, 0.6667, 0.066], ["N", 0.3333, 0.1667, 0.066], ["N", 0.5, 0.5, 0.066], ["N", 0.6667, 0.8333, 0.066], ["N", 0.5, 0.0, 0.066], ["N", 0.6667, 0.3333, 0.066], ["N", 0.8333, 0.6667, 0.066], ["N", 0.8333, 0.1667, 0.066], ["Ga", 0.0, 0.5, 0.106], ["Ga", 0.1667, 0.8333, 0.106], ["Ga", 0.0, 0.0, 0.106], ["Ga", 0.1667, 0.3333, 0.106], ["Ga", 0.3333, 0.6667, 0.106], ["Ga", 0.3333, 0.1667, 0.106], ["Ga", 0.5, 0.5, 0.106], ["Ga", 0.6667, 0.8333, 0.106], ["Ga", 0.5, 0.0, 0.106], ["Ga", 0.6667, 0.3333, 0.106], ["Ga", 0.8333, 0.6667, 0.106], ["Ga", 0.8333, 0.1667, 0.106], ["N", 0.1667, 0.6667, 0.119], ["N", 0.3333, 1.0, 0.119], ["N", 0.1667, 0.1667, 0.119], ["N", 0.3333, 0.5, 0.119], ["N", 0.5, 0.8333, 0.119], ["N", 0.5, 0.3333, 0.119], ["N", 0.6667, 0.6667, 0.119], ["N", 0.8333, 1.0, 0.119], ["N", 0.6667, 0.1667, 0.119], ["N", 0.8333, 0.5, 0.119], ["N", 0.0, 0.8333, 0.119], ["N", 1.0, 0.3333, 0.119], ["Ga", 0.1667, 0.6667, 0.1589], ["Ga", 0.3333, 1.0, 0.1589], ["Ga", 0.1667, 0.1667, 0.1589], ["Ga", 0.3333, 0.5, 0.1589], ["Ga", 0.5, 0.8333, 0.1589], ["Ga", 0.5, 0.3333, 0.1589], ["Ga", 0.6667, 0.6667, 0.1589], ["Ga", 0.8333, 1.0, 0.1589], ["Ga", 0.6667, 0.1667, 0.1589], ["Ga", 0.8333, 0.5, 0.1589], ["Ga", 0.0, 0.8333, 0.1589], ["Ga", 1.0, 0.3333, 0.1589], ["N", 0.0, 0.5, 0.172], ["N", 0.1667, 0.8333, 0.172], ["N", 0.0, 0.0, 0.172], ["N", 0.1667, 0.3333, 0.172], ["N", 0.3333, 0.6667, 0.172], ["N", 0.3333, 0.1667, 0.172], ["N", 0.5, 0.5, 0.172], ["N", 0.6667, 0.8333, 0.172], ["N", 0.5, 0.0, 0.172], ["N", 0.6667, 0.3333, 0.172], ["N", 0.8333, 0.6667, 0.172], ["N", 0.8333, 0.1667, 0.172], ["Ga", 0.0, 0.5, 0.2119], ["Ga", 0.1667, 0.8333, 0.2119], ["Ga", 0.0, 0.0, 0.2119], ["Ga", 0.1667, 0.3333, 0.2119], ["Ga", 0.3333, 0.6667, 0.2119], ["Ga", 0.3333, 0.1667, 0.2119], ["Ga", 0.5, 0.5, 0.2119], ["Ga", 0.6667, 0.8333, 0.2119], ["Ga", 0.5, 0.0, 0.2119], ["Ga", 0.6667, 0.3333, 0.2119], ["Ga", 0.8333, 0.6667, 0.2119], ["Ga", 0.8333, 0.1667, 0.2119], ["N", 0.1667, 0.6667, 0.225], ["N", 0.3333, 1.0, 0.225], ["N", 0.1667, 0.1667, 0.225], ["N", 0.3333, 0.5, 0.225], ["N", 0.5, 0.8333, 0.225], ["N", 0.5, 0.3333, 0.225], ["N", 0.6667, 0.6667, 0.225], ["N", 0.8333, 1.0, 0.225], ["N", 0.6667, 0.1667, 0.225], ["N", 0.8333, 0.5, 0.225], ["N", 0.0, 0.8333, 0.225], ["N", 1.0, 0.3333, 0.225], ["H", 0.3333, 1.0, 0.2458], ["H", 0.1667, 0.1667, 0.2458], ["H", 0.3333, 0.5, 0.2458], ["H", 0.5, 0.8333, 0.2458], ["H", 0.6667, 0.6667, 0.2458], ["H", 0.6667, 0.1667, 0.2458], ["H", 0.8333, 0.5, 0.2458], ["H", 0.0, 0.8333, 0.2458], ["H", 1.0, 0.3333, 0.2458], ["N", 0.8924, 0.9627, 0.8149], ["Ta", 0.6639, 0.5557, 0.7781], ["Zn", 0.7413, 0.7781, 0.8328], ["O", 0.326, 0.1707, 0.9659], ["Zn", 0.9897, 0.3147, 0.9471], ["Zn", 0.4355, 0.6393, 0.8067], ["Zn", 0.9606, 0.9732, 0.6789], ["N", 0.9213, 0.8041, 0.6586], ["N", 0.3404, 0.5154, 0.9015], ["N", 0.3229, 0.1826, 0.6129], ["N", 0.1715, 0.9293, 0.8894], ["N", 0.1719, 0.8357, 0.9591], ["Zn", 0.3975, 0.9899, 0.7324], ["O", 0.4889, 0.1231, 0.7617], ["O", 0.06, 0.5402, 0.7455], ["O", 0.6024, 0.6182, 0.8113], ["Ta", 0.1784, 0.2058, 0.6288], ["Zn", 0.1823, 0.2632, 0.7838], ["Zn", 0.1691, 0.668, 0.9508], ["O", 0.6326, 0.9896, 0.8116], ["O", 0.4415, 0.0016, 0.8578], ["Zn", 0.2367, 0.9246, 0.8528], ["Zn", 0.0917, 0.1667, 0.7239], ["Zn", 0.5103, 0.3434, 0.6274], ["Zn", 0.0897, 0.7338, 0.897], ["O", 0.6792, 0.8502, 0.6119], ["Zn", 0.9168, 0.5754, 0.7587], ["Zn", 0.5436, 0.2094, 0.8533], ["Zn", 0.7342, 0.7734, 0.8868], ["Zn", 0.347, 0.4073, 0.7399], ["O", 0.0477, 0.3055, 0.6995], ["N", 0.0205, 0.5451, 0.6163], ["O", 0.746, 0.3819, 0.8592], ["O", 0.209, 0.375, 0.8558], ["O", 0.4051, 0.6616, 0.7698], ["O", 0.7568, 0.2928, 0.9112], ["Zn", 0.8344, 0.0295, 0.6258], ["O", 0.49, 0.4838, 0.9603], ["O", 0.2571, 0.4122, 0.6491], ["Zn", 0.2275, 0.4174, 0.6871], ["O", 0.2846, 0.2229, 0.7243], ["N", 0.3972, 0.5373, 0.7086], ["Zn", 0.3155, 0.0013, 0.6237], ["Zn", 0.4376, 0.571, 0.6326], ["N", 0.8311, 0.6495, 0.9594], ["O", 0.4593, 0.8255, 0.6662], ["O", 0.4404, 0.0933, 0.697], ["N", 0.8395, 0.5821, 0.7982], ["N", 0.3745, 0.6751, 0.8403], ["Zn", 0.8259, 0.9797, 0.947], ["Zn", 0.3396, 0.509, 0.9416], ["O", 0.9294, 0.5542, 0.9031], ["Zn", 0.8465, 0.5019, 0.9425], ["Zn", 0.8538, 0.3981, 0.6303], ["Zn", 0.1068, 0.6864, 0.7085], ["Ta", 0.2559, 0.5658, 0.8686], ["O", 0.7504, 0.2639, 0.6596], ["Zn", 0.159, 0.164, 0.9497], ["Zn", 0.1597, 0.4959, 0.6249], ["O", 0.3387, 0.6685, 0.9608], ["Zn", 0.5137, 0.8401, 0.9456], ["O", 0.0537, 0.4987, 0.8612], ["Zn", 0.9495, 0.7158, 0.8252], ["O", 0.7077, 0.4353, 0.7555], ["Zn", 0.8754, 0.6698, 0.6884], ["Ta", 0.5415, 0.5238, 0.6855], ["Zn", 0.8865, 0.8229, 0.7323], ["O", 0.6729, 0.8711, 0.8598], ["Zn", 0.6491, 0.1492, 0.6251], ["N", 0.9263, 0.9954, 0.719], ["O", 0.4288, 0.288, 0.8694], ["N", 0.4822, 0.9988, 0.6123], ["O", 0.0049, 0.4914, 0.9611], ["Ta", 0.6526, 0.1506, 0.9379], ["Zn", 0.8571, 0.2126, 0.6843], ["O", 0.2096, 0.8808, 0.6556], ["O", 0.1532, 0.1342, 0.6652], ["O", 0.6986, 0.5761, 0.7058], ["Zn", 0.4214, 0.2297, 0.7859], ["Zn", 0.417, 0.9016, 0.8933], ["N", 0.5941, 0.667, 0.6592], ["Zn", 0.4707, 0.4604, 0.8898], ["O", 0.1824, 0.1696, 0.9101], ["O", 0.3468, 0.6545, 0.6107], ["Zn", 0.3267, 0.1272, 0.8966], ["O", 0.6544, 0.5901, 0.9037], ["O", 0.4693, 0.1633, 0.9238], ["O", 0.1449, 0.8444, 0.6075], ["Zn", 0.749, 0.4181, 0.8199], ["Zn", 0.0335, 0.9784, 0.8982], ["Zn", 0.8078, 0.8806, 0.7829], ["Zn", 0.4954, 0.3193, 0.9485], ["O", 0.862, 0.6782, 0.6113], ["O", 0.2583, 0.7155, 0.8923], ["O", 0.855, 0.9506, 0.9054], ["Zn", 0.9845, 0.3479, 0.7351], ["O", 0.1387, 0.3253, 0.7543], ["O", 0.8348, 0.1841, 0.8634], ["O", 0.0155, 0.6192, 0.6724], ["N", 0.6573, 0.8134, 0.9597], ["O", 0.8311, 0.1883, 0.6101], ["O", 0.8404, 0.7153, 0.8579], ["N", 0.5829, 0.9811, 0.9145], ["Ta", 0.0328, 0.7351, 0.639], ["Zn", 0.6494, 0.857, 0.6748], ["Zn", 0.808, 0.0593, 0.8324], ["Zn", 0.5946, 0.2495, 0.6778], ["O", 0.6658, 0.319, 0.962], ["Zn", 0.3534, 0.9085, 0.6796], ["O", 0.1721, 0.3448, 0.9612], ["O", 0.1293, 0.868, 0.8216], ["Zn", 0.2551, 0.6596, 0.7513], ["O", 0.1523, 0.3329, 0.6054], ["Zn", 0.3285, 0.0083, 0.9487], ["Zn", 0.3258, 0.1902, 0.6882], ["N", 0.2994, 0.7976, 0.7205], ["O", 0.6672, 0.3323, 0.6109], ["Zn", 0.1761, 0.3216, 0.8957], ["Zn", 0.6711, 0.6569, 0.9458], ["O", 0.0164, 0.0504, 0.6118], ["O", 0.9646, 0.7093, 0.7277], ["O", 0.8184, 0.0302, 0.6655], ["N", 0.8085, 0.1564, 0.9586], ["Zn", 0.7765, 0.5499, 0.8806], ["Zn", 0.6702, 0.2617, 0.7412], ["Zn", 0.4074, 0.7217, 0.7019], ["N", 0.7271, 0.73, 0.759], ["Zn", 0.7342, 0.0192, 0.8891], ["Zn", 0.5072, 0.8736, 0.8404], ["Zn", 0.994, 0.8293, 0.9529], ["O", 0.5249, 0.5038, 0.6086], ["Zn", 0.7731, 0.0303, 0.7244], ["Zn", 0.085, 0.0124, 0.8136], ["O", 0.5029, 0.0113, 0.9647], ["O", 0.0142, 0.3355, 0.9072], ["N", 0.2532, 0.1879, 0.8076], ["Zn", 0.7489, 0.7298, 0.633], ["N", 0.4926, 0.3449, 0.6682], ["O", 0.468, 0.4192, 0.7714], ["O", 0.6068, 0.8531, 0.7158], ["Ta", 0.8983, 0.3612, 0.8816], ["Zn", 0.5701, 0.089, 0.7928], ["N", 0.9975, 0.0, 0.9614], ["Zn", 0.4815, 0.8378, 0.6262], ["O", 0.5732, 0.2473, 0.8134], ["Zn", 0.3023, 0.2867, 0.8409], ["Zn", 0.5573, 0.7225, 0.7445], ["N", 0.7897, 0.21, 0.7252]]}, "structure_after_r2scan": {"lattice_angstrom": [[9.567, 5.524, 0.0], [-9.567, 5.524, 0.0], [0.0, 0.0, 49.022]], "sites_fractional": [["Ga", 0.0022, 0.5102, 0.5761], ["Ga", 0.1635, 0.835, 0.5705], ["Ga", 0.0017, 0.0057, 0.5724], ["Ga", 0.1641, 0.3359, 0.5684], ["Ga", 0.3357, 0.6666, 0.5724], ["Ga", 0.3328, 0.1711, 0.5726], ["Ga", 0.5028, 0.5015, 0.5717], ["Ga", 0.6685, 0.8363, 0.5733], ["Ga", 0.4971, 0.0014, 0.5735], ["Ga", 0.6675, 0.3355, 0.5727], ["Ga", 0.836, 0.6688, 0.5737], ["Ga", 0.8342, 0.1746, 0.5724], ["N", 0.1693, 0.6692, 0.5598], ["N", 0.3319, 0.0037, 0.5593], ["N", 0.1667, 0.1682, 0.5583], ["N", 0.3359, 0.5019, 0.5585], ["N", 0.5013, 0.8353, 0.56], ["N", 0.5007, 0.3336, 0.5591], ["N", 0.6703, 0.671, 0.5599], ["N", 0.8347, 0.0054, 0.5602], ["N", 0.6645, 0.1675, 0.5593], ["N", 0.835, 0.5026, 0.5601], ["N", 0.997, 0.8379, 0.559], ["N", 0.9982, 0.3422, 0.5592], ["Ga", 0.1665, 0.6659, 0.5198], ["Ga", 0.3338, 0.001, 0.5196], ["Ga", 0.1669, 0.166, 0.5189], ["Ga", 0.3346, 0.501, 0.519], ["Ga", 0.5004, 0.8339, 0.5199], ["Ga", 0.5003, 0.3331, 0.5195], ["Ga", 0.6679, 0.6678, 0.5199], ["Ga", 0.8335, 0.0007, 0.5199], ["Ga", 0.666, 0.1667, 0.5198], ["Ga", 0.8341, 0.5004, 0.5202], ["Ga", 0.9988, 0.8338, 0.5194], ["Ga", 0.9985, 0.3351, 0.5195], ["N", 0.0, 0.5, 0.5063], ["N", 0.1667, 0.8333, 0.5063], ["N", 0.0, 0.0, 0.5063], ["N", 0.1667, 0.3333, 0.5063], ["N", 0.3333, 0.6667, 0.5063], ["N", 0.3333, 0.1667, 0.5063], ["N", 0.5, 0.5, 0.5063], ["N", 0.6667, 0.8333, 0.5063], ["N", 0.5, 0.0, 0.5063], ["N", 0.6667, 0.3333, 0.5063], ["N", 0.8333, 0.6667, 0.5063], ["N", 0.8333, 0.1667, 0.5063], ["Ga", 0.0, 0.5, 0.4664], ["Ga", 0.1667, 0.8333, 0.4664], ["Ga", 0.0, 0.0, 0.4664], ["Ga", 0.1667, 0.3333, 0.4664], ["Ga", 0.3333, 0.6667, 0.4664], ["Ga", 0.3333, 0.1667, 0.4664], ["Ga", 0.5, 0.5, 0.4664], ["Ga", 0.6667, 0.8333, 0.4664], ["Ga", 0.5, 0.0, 0.4664], ["Ga", 0.6667, 0.3333, 0.4664], ["Ga", 0.8333, 0.6667, 0.4664], ["Ga", 0.8333, 0.1667, 0.4664], ["N", 0.1667, 0.6667, 0.4533], ["N", 0.3333, 1.0, 0.4533], ["N", 0.1667, 0.1667, 0.4533], ["N", 0.3333, 0.5, 0.4533], ["N", 0.5, 0.8333, 0.4533], ["N", 0.5, 0.3333, 0.4533], ["N", 0.6667, 0.6667, 0.4533], ["N", 0.8333, 1.0, 0.4533], ["N", 0.6667, 0.1667, 0.4533], ["N", 0.8333, 0.5, 0.4533], ["N", 0.0, 0.8333, 0.4533], ["N", 1.0, 0.3333, 0.4533], ["Ga", 0.1667, 0.6667, 0.4134], ["Ga", 0.3333, 1.0, 0.4134], ["Ga", 0.1667, 0.1667, 0.4134], ["Ga", 0.3333, 0.5, 0.4134], ["Ga", 0.5, 0.8333, 0.4134], ["Ga", 0.5, 0.3333, 0.4134], ["Ga", 0.6667, 0.6667, 0.4134], ["Ga", 0.8333, 1.0, 0.4134], ["Ga", 0.6667, 0.1667, 0.4134], ["Ga", 0.8333, 0.5, 0.4134], ["Ga", 0.0, 0.8333, 0.4134], ["Ga", 1.0, 0.3333, 0.4134], ["N", 0.0, 0.5, 0.4004], ["N", 0.1667, 0.8333, 0.4004], ["N", 0.0, 0.0, 0.4004], ["N", 0.1667, 0.3333, 0.4004], ["N", 0.3333, 0.6667, 0.4004], ["N", 0.3333, 0.1667, 0.4004], ["N", 0.5, 0.5, 0.4004], ["N", 0.6667, 0.8333, 0.4004], ["N", 0.5, 0.0, 0.4004], ["N", 0.6667, 0.3333, 0.4004], ["N", 0.8333, 0.6667, 0.4004], ["N", 0.8333, 0.1667, 0.4004], ["Ga", 0.0, 0.5, 0.3604], ["Ga", 0.1667, 0.8333, 0.3604], ["Ga", 0.0, 0.0, 0.3604], ["Ga", 0.1667, 0.3333, 0.3604], ["Ga", 0.3333, 0.6667, 0.3604], ["Ga", 0.3333, 0.1667, 0.3604], ["Ga", 0.5, 0.5, 0.3604], ["Ga", 0.6667, 0.8333, 0.3604], ["Ga", 0.5, 0.0, 0.3604], ["Ga", 0.6667, 0.3333, 0.3604], ["Ga", 0.8333, 0.6667, 0.3604], ["Ga", 0.8333, 0.1667, 0.3604], ["N", 0.1667, 0.6667, 0.3474], ["N", 0.3333, 1.0, 0.3474], ["N", 0.1667, 0.1667, 0.3474], ["N", 0.3333, 0.5, 0.3474], ["N", 0.5, 0.8333, 0.3474], ["N", 0.5, 0.3333, 0.3474], ["N", 0.6667, 0.6667, 0.3474], ["N", 0.8333, 1.0, 0.3474], ["N", 0.6667, 0.1667, 0.3474], ["N", 0.8333, 0.5, 0.3474], ["N", 0.0, 0.8333, 0.3474], ["N", 1.0, 0.3333, 0.3474], ["H", 0.3333, 1.0, 0.3266], ["H", 0.1667, 0.1667, 0.3266], ["H", 0.3333, 0.5, 0.3266], ["H", 0.5, 0.8333, 0.3266], ["H", 0.6667, 0.6667, 0.3266], ["H", 0.6667, 0.1667, 0.3266], ["H", 0.8333, 0.5, 0.3266], ["H", 0.0, 0.8333, 0.3266], ["H", 1.0, 0.3333, 0.3266], ["Ga", 0.999, 0.4952, 0.0001], ["Ga", 0.1671, 0.8324, 0.9988], ["Ga", 0.9976, 0.9973, 0.9996], ["Ga", 0.1675, 0.3328, 1.0], ["Ga", 0.3368, 0.6661, 0.9999], ["Ga", 0.3306, 0.1648, 0.0032], ["Ga", 0.5004, 0.497, 0.9994], ["Ga", 0.666, 0.8264, 0.9979], ["Ga", 0.5004, 0.999, 0.0025], ["Ga", 0.6685, 0.3294, 0.0004], ["Ga", 0.832, 0.6601, 0.9981], ["Ga", 0.8279, 0.1588, 0.9982], ["N", 0.1673, 0.6636, 0.0122], ["N", 0.3318, 0.9969, 0.0139], ["N", 0.164, 0.1666, 0.0139], ["N", 0.3349, 0.4989, 0.0125], ["N", 0.5008, 0.831, 0.013], ["N", 0.5027, 0.3326, 0.0131], ["N", 0.6663, 0.6612, 0.0127], ["N", 0.8295, 0.9958, 0.0128], ["N", 0.668, 0.1652, 0.0137], ["N", 0.834, 0.4957, 0.0129], ["N", 0.9992, 0.8291, 0.0128], ["N", 0.9974, 0.3276, 0.0121], ["Ga", 0.1668, 0.6667, 0.0525], ["Ga", 0.3325, 0.9987, 0.0535], ["Ga", 0.1651, 0.1664, 0.0533], ["Ga", 0.3338, 0.4999, 0.0528], ["Ga", 0.5008, 0.8327, 0.0529], ["Ga", 0.5012, 0.3343, 0.0531], ["Ga", 0.6672, 0.6665, 0.0524], ["Ga", 0.8325, 0.9994, 0.0524], ["Ga", 0.6678, 0.167, 0.0533], ["Ga", 0.8336, 0.5003, 0.0528], ["Ga", 0.9997, 0.8327, 0.0524], ["Ga", 0.9991, 0.332, 0.0525], ["N", 0.0, 0.5, 0.066], ["N", 0.1667, 0.8333, 0.066], ["N", 0.0, 0.0, 0.066], ["N", 0.1667, 0.3333, 0.066], ["N", 0.3333, 0.6667, 0.066], ["N", 0.3333, 0.1667, 0.066], ["N", 0.5, 0.5, 0.066], ["N", 0.6667, 0.8333, 0.066], ["N", 0.5, 0.0, 0.066], ["N", 0.6667, 0.3333, 0.066], ["N", 0.8333, 0.6667, 0.066], ["N", 0.8333, 0.1667, 0.066], ["Ga", 0.0, 0.5, 0.106], ["Ga", 0.1667, 0.8333, 0.106], ["Ga", 0.0, 0.0, 0.106], ["Ga", 0.1667, 0.3333, 0.106], ["Ga", 0.3333, 0.6667, 0.106], ["Ga", 0.3333, 0.1667, 0.106], ["Ga", 0.5, 0.5, 0.106], ["Ga", 0.6667, 0.8333, 0.106], ["Ga", 0.5, 0.0, 0.106], ["Ga", 0.6667, 0.3333, 0.106], ["Ga", 0.8333, 0.6667, 0.106], ["Ga", 0.8333, 0.1667, 0.106], ["N", 0.1667, 0.6667, 0.119], ["N", 0.3333, 1.0, 0.119], ["N", 0.1667, 0.1667, 0.119], ["N", 0.3333, 0.5, 0.119], ["N", 0.5, 0.8333, 0.119], ["N", 0.5, 0.3333, 0.119], ["N", 0.6667, 0.6667, 0.119], ["N", 0.8333, 1.0, 0.119], ["N", 0.6667, 0.1667, 0.119], ["N", 0.8333, 0.5, 0.119], ["N", 0.0, 0.8333, 0.119], ["N", 1.0, 0.3333, 0.119], ["Ga", 0.1667, 0.6667, 0.1589], ["Ga", 0.3333, 1.0, 0.1589], ["Ga", 0.1667, 0.1667, 0.1589], ["Ga", 0.3333, 0.5, 0.1589], ["Ga", 0.5, 0.8333, 0.1589], ["Ga", 0.5, 0.3333, 0.1589], ["Ga", 0.6667, 0.6667, 0.1589], ["Ga", 0.8333, 1.0, 0.1589], ["Ga", 0.6667, 0.1667, 0.1589], ["Ga", 0.8333, 0.5, 0.1589], ["Ga", 0.0, 0.8333, 0.1589], ["Ga", 1.0, 0.3333, 0.1589], ["N", 0.0, 0.5, 0.172], ["N", 0.1667, 0.8333, 0.172], ["N", 0.0, 0.0, 0.172], ["N", 0.1667, 0.3333, 0.172], ["N", 0.3333, 0.6667, 0.172], ["N", 0.3333, 0.1667, 0.172], ["N", 0.5, 0.5, 0.172], ["N", 0.6667, 0.8333, 0.172], ["N", 0.5, 0.0, 0.172], ["N", 0.6667, 0.3333, 0.172], ["N", 0.8333, 0.6667, 0.172], ["N", 0.8333, 0.1667, 0.172], ["Ga", 0.0, 0.5, 0.2119], ["Ga", 0.1667, 0.8333, 0.2119], ["Ga", 0.0, 0.0, 0.2119], ["Ga", 0.1667, 0.3333, 0.2119], ["Ga", 0.3333, 0.6667, 0.2119], ["Ga", 0.3333, 0.1667, 0.2119], ["Ga", 0.5, 0.5, 0.2119], ["Ga", 0.6667, 0.8333, 0.2119], ["Ga", 0.5, 0.0, 0.2119], ["Ga", 0.6667, 0.3333, 0.2119], ["Ga", 0.8333, 0.6667, 0.2119], ["Ga", 0.8333, 0.1667, 0.2119], ["N", 0.1667, 0.6667, 0.225], ["N", 0.3333, 1.0, 0.225], ["N", 0.1667, 0.1667, 0.225], ["N", 0.3333, 0.5, 0.225], ["N", 0.5, 0.8333, 0.225], ["N", 0.5, 0.3333, 0.225], ["N", 0.6667, 0.6667, 0.225], ["N", 0.8333, 1.0, 0.225], ["N", 0.6667, 0.1667, 0.225], ["N", 0.8333, 0.5, 0.225], ["N", 0.0, 0.8333, 0.225], ["N", 1.0, 0.3333, 0.225], ["H", 0.3333, 1.0, 0.2458], ["H", 0.1667, 0.1667, 0.2458], ["H", 0.3333, 0.5, 0.2458], ["H", 0.5, 0.8333, 0.2458], ["H", 0.6667, 0.6667, 0.2458], ["H", 0.6667, 0.1667, 0.2458], ["H", 0.8333, 0.5, 0.2458], ["H", 0.0, 0.8333, 0.2458], ["H", 1.0, 0.3333, 0.2458], ["N", 0.8898, 0.9509, 0.8139], ["Ta", 0.6544, 0.5437, 0.7785], ["Zn", 0.7408, 0.7682, 0.832], ["O", 0.3274, 0.1701, 0.9658], ["Zn", 0.9917, 0.3134, 0.9469], ["Zn", 0.4302, 0.6281, 0.8065], ["Zn", 0.9559, 0.9654, 0.6788], ["N", 0.9171, 0.7971, 0.6583], ["N", 0.3412, 0.5099, 0.9014], ["N", 0.3192, 0.178, 0.6128], ["N", 0.1723, 0.9234, 0.8879], ["N", 0.1741, 0.8353, 0.9588], ["Zn", 0.3907, 0.978, 0.7328], ["O", 0.4806, 0.1089, 0.7622], ["O", 0.0516, 0.528, 0.7451], ["O", 0.5963, 0.6048, 0.8122], ["Ta", 0.1752, 0.2012, 0.6291], ["Zn", 0.1758, 0.2531, 0.785], ["Zn", 0.1698, 0.6664, 0.9507], ["O", 0.6335, 0.9801, 0.8108], ["O", 0.4422, 0.9957, 0.857], ["Zn", 0.2371, 0.9156, 0.8514], ["Zn", 0.0829, 0.1526, 0.7247], ["Zn", 0.5083, 0.3376, 0.6275], ["Zn", 0.0888, 0.7277, 0.8964], ["O", 0.6766, 0.8445, 0.6118], ["Zn", 0.9094, 0.5654, 0.7585], ["Zn", 0.5454, 0.2042, 0.8531], ["Zn", 0.7372, 0.7671, 0.8863], ["Zn", 0.3375, 0.3956, 0.7404], ["O", 0.0399, 0.293, 0.7], ["N", 0.0173, 0.54, 0.6162], ["O", 0.7468, 0.3747, 0.8587], ["O", 0.21, 0.3705, 0.8555], ["O", 0.395, 0.6487, 0.7698], ["O", 0.7549, 0.2836, 0.9102], ["Zn", 0.8306, 0.024, 0.626], ["O", 0.4913, 0.4826, 0.9602], ["O", 0.2525, 0.4058, 0.6496], ["Zn", 0.2204, 0.404, 0.6879], ["O", 0.2765, 0.2128, 0.7241], ["N", 0.392, 0.5277, 0.7093], ["Zn", 0.3131, 0.9973, 0.6243], ["Zn", 0.433, 0.5642, 0.6327], ["N", 0.8328, 0.6486, 0.9592], ["O", 0.4535, 0.8158, 0.6661], ["O", 0.4339, 0.0829, 0.6974], ["N", 0.8349, 0.5728, 0.7975], ["N", 0.372, 0.67, 0.84], ["Zn", 0.8273, 0.9786, 0.9469], ["Zn", 0.3417, 0.5088, 0.9414], ["O", 0.9291, 0.5472, 0.903], ["Zn", 0.8487, 0.5015, 0.9424], ["Zn", 0.8508, 0.3917, 0.6306], ["Zn", 0.098, 0.6721, 0.7086], ["Ta", 0.2562, 0.5609, 0.8685], ["O", 0.7463, 0.2566, 0.6598], ["Zn", 0.1613, 0.1641, 0.9494], ["Zn", 0.1566, 0.4912, 0.6256], ["O", 0.3401, 0.6678, 0.9606], ["Zn", 0.5142, 0.8382, 0.9451], ["O", 0.0542, 0.4935, 0.8611], ["Zn", 0.9483, 0.7049, 0.8245], ["O", 0.6983, 0.425, 0.7553], ["Zn", 0.8718, 0.6617, 0.6879], ["Ta", 0.5358, 0.5133, 0.6858], ["Zn", 0.8723, 0.8065, 0.7319], ["O", 0.6754, 0.8645, 0.8594], ["Zn", 0.6448, 0.1425, 0.6258], ["N", 0.9172, 0.9825, 0.7191], ["O", 0.4309, 0.2824, 0.8692], ["N", 0.4785, 0.9932, 0.6122], ["O", 0.0062, 0.4901, 0.961], ["Ta", 0.6527, 0.1481, 0.9377], ["Zn", 0.8495, 0.2007, 0.6847], ["O", 0.2057, 0.8728, 0.6555], ["O", 0.1481, 0.1271, 0.6652], ["O", 0.6941, 0.567, 0.7056], ["Zn", 0.4169, 0.2175, 0.7861], ["Zn", 0.4156, 0.8991, 0.8929], ["N", 0.5882, 0.6556, 0.6594], ["Zn", 0.4712, 0.454, 0.8898], ["O", 0.1848, 0.1645, 0.9098], ["O", 0.3435, 0.6486, 0.6106], ["Zn", 0.3274, 0.1201, 0.8961], ["O", 0.6557, 0.5842, 0.9033], ["O", 0.4702, 0.163, 0.9236], ["O", 0.1428, 0.84, 0.6073], ["Zn", 0.7494, 0.4103, 0.8194], ["Zn", 0.0359, 0.9738, 0.8981], ["Zn", 0.8021, 0.8753, 0.7813], ["Zn", 0.4965, 0.3183, 0.9484], ["O", 0.8595, 0.673, 0.611], ["O", 0.2586, 0.7105, 0.8921], ["O", 0.8563, 0.944, 0.905], ["Zn", 0.9762, 0.3343, 0.7356], ["O", 0.1301, 0.3121, 0.7552], ["O", 0.8358, 0.1766, 0.8629], ["O", 0.0108, 0.61, 0.6719], ["N", 0.6585, 0.812, 0.9595], ["O", 0.8276, 0.1838, 0.6102], ["O", 0.8406, 0.7068, 0.8575], ["N", 0.5829, 0.979, 0.9139], ["Ta", 0.03, 0.7283, 0.6386], ["Zn", 0.6438, 0.8453, 0.6751], ["Zn", 0.8082, 0.0484, 0.8323], ["Zn", 0.5916, 0.2409, 0.6792], ["O", 0.668, 0.3189, 0.9615], ["Zn", 0.3465, 0.8971, 0.6801], ["O", 0.1736, 0.344, 0.9612], ["O", 0.1296, 0.8551, 0.8202], ["Zn", 0.2464, 0.6486, 0.7513], ["O", 0.1505, 0.3292, 0.6056], ["Zn", 0.3311, 0.0086, 0.9488], ["Zn", 0.3208, 0.1798, 0.6883], ["N", 0.2915, 0.7863, 0.7202], ["O", 0.6652, 0.3268, 0.6109], ["Zn", 0.1759, 0.3155, 0.8955], ["Zn", 0.6722, 0.6552, 0.9456], ["O", 0.0137, 0.0475, 0.6115], ["O", 0.9571, 0.698, 0.7275], ["O", 0.8113, 0.0206, 0.6655], ["N", 0.8097, 0.1551, 0.9582], ["Zn", 0.7765, 0.5415, 0.8805], ["Zn", 0.6622, 0.2518, 0.7413], ["Zn", 0.3997, 0.7104, 0.7017], ["N", 0.7144, 0.716, 0.759], ["Zn", 0.7339, 0.0114, 0.889], ["Zn", 0.5094, 0.867, 0.8403], ["Zn", 0.9957, 0.8287, 0.9524], ["O", 0.5211, 0.4977, 0.6085], ["Zn", 0.7637, 0.0177, 0.725], ["Zn", 0.0824, 0.9997, 0.8134], ["O", 0.5043, 0.0107, 0.9646], ["O", 0.0127, 0.3274, 0.907], ["N", 0.2504, 0.1767, 0.808], ["Zn", 0.7452, 0.723, 0.6332], ["N", 0.4889, 0.3351, 0.6683], ["O", 0.4587, 0.4065, 0.7721], ["O", 0.5993, 0.8405, 0.7156], ["Ta", 0.8982, 0.353, 0.8811], ["Zn", 0.569, 0.0805, 0.793], ["N", 0.9992, 1.0, 0.9612], ["Zn", 0.4776, 0.832, 0.6265], ["O", 0.5735, 0.24, 0.813], ["Zn", 0.3019, 0.2789, 0.841], ["Zn", 0.5449, 0.7047, 0.7438], ["N", 0.7803, 0.198, 0.7252]]}, "definitions": "The barrier for holes is the channel's valence edge less the insulator's, and that for electrons is the insulator's conduction edge less the channel's. By our own rule, the glass's valence edge passes over one filled level for every 20 anions, which in oxides usually puts it 0.2 to 0.7 eV under the highest, and with nitrogen can put it further. Its conduction edge passes over up to as many empty levels that are spread over fewer than ten atoms.", "run_times": ["r²SCAN and HSE06 on the channel's crystal (4 atoms): 11 s on 16 vCPUs (Intel Xeon).", "melt, quench and vibrations of the glass with PET-MAD, 6 runs (140 atoms): 3,930 to 4,071 s each on 4 vCPUs (AMD EPYC).", "r²SCAN relaxation of the glass in the DFT code, 6 runs (140 atoms): 336 to 2,081 s each on 16 vCPUs (AMD EPYC, Intel Xeon).", "levels of the glass in the DFT code, once with HSE06 and twice with dielectric-dependent PBE0, 6 runs (140 atoms): 704 to 1,153 s each on 16 vCPUs (AMD EPYC).", "melt and quench of the insulator on the channel with PET-MAD, 10 runs (316 atoms): 930 to 1,971 s each on 16 vCPUs (AMD EPYC, Intel Xeon).", "r²SCAN relaxation of the stack in the DFT code, 10 runs (406 atoms): 478 to 844 s each on 16 vCPUs (AMD EPYC, Intel Xeon)."]}